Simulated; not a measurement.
{"formula": "Cu2MnCr3O8", "space_group": "R-3m", "property": "plasma frequency and Fermi velocity", "method": {"name": "r²SCAN+U (U = 3 eV on Cu, 1.7 eV on Mn and 1 eV on Cr)", "program": "The DFT code and BoltzTraP2 26.3.1", "known_error": "In our tests on 28 metals, its plasma frequencies missed the measured ones by 13% in the median and were mostly too high, most of all in the magnets Fe and FeSn, at 1.7 and 2.6 times the measured."}, "notes": ["BoltzTraP2 interpolated the bands from 417 irreducible k-points. The sums over the Fermi surface are at 300 K, without spin–orbit coupling. The plasma frequency is Drude's, unscreened. All electrons are taken to have one mean free path λ, which isn't calculated. Correlations that make electrons heavier are left out.", "These figures depend on the U, and this method can leave a real Mott insulator metallic.", "These are the figures of the magnetic order that is given, and can change much with that order.", "The remaining notes are on the crystal's structure and ground state.", "r²SCAN+U can choose the wrong magnetic order, or give one to a crystal that really has none."], "caution": "The crystal's structure or ground state is in some doubt; see the notes after the results.", "structure": {"cell": {"a": 5.937, "c": 14.183}, "sites": [["Cu", "6c", 0, 0, 0.3738], ["Mn", "3a", 0, 0, 0], ["Cr", "9d", 0.5, 0, 0.5], ["O", "6c", 0, 0, 0.2365], ["O", "18h", 0.146, 0.854, 0.0852]], "relaxed_in": "r²SCAN+U (U = 3 eV on Cu, 1.7 eV on Mn and 1 eV on Cr)", "starting_structure": "a guess, made by putting other elements into another crystal's structure, and relaxing or resizing it with learned potentials"}, "values": {"plasma_frequency_eV": 0.45, "rms_fermi_velocity_1e5_m_per_s": 0.84, "resistivity_times_mean_free_path_1e-16_ohm_m2": 217, "lowest_plasma_frequency_eV": 0.39, "highest_plasma_frequency_eV": 0.55, "resistivity_times_mean_free_path_along_best_axis_1e-16_ohm_m2": 151, "resistivity_times_mean_free_path_along_worst_axis_1e-16_ohm_m2": 279, "spin_polarisation_of_current_percent": 100}, "ground_state": {"method": "r²SCAN+U", "program": "dft", "energy_above_hull_meV_per_atom": 9, "magnetic_order": "ferrimagnetic"}, "notes_on_the_results": {"notes": ["The plasma frequency is 0.39 eV in the ab plane and 0.55 along c, with a root mean square of 0.45.", "The resistivity times λ is 279 × 10⁻¹⁶ Ω m² in the ab plane and 151 along c, with a harmonic mean of 217.", "The mean plasma frequency is 0.45 eV for the majority spin and 0.00 eV for the minority spin, which add in squares. In these sums the two spins have 0.11 and 0.00 states per eV and atom. With one relaxation time, the current's spin polarisation is 100%, in favour of the majority spin.", "The remaining notes are on the crystal's structure and ground state.", "The Cu ions lie on a symmetry axis and, by a rough count from the net moment, may have their d level partly filled, and no run started from a Jahn–Teller distortion that alternates from ion to ion. So r²SCAN+U could have missed a gap that needs such a distortion, or an order of the orbitals or charges.", "The ground state's Fermi level lies about 0.3 eV below a gap of about 0.4 eV, with 1 hole between them for every 14 atoms.", "The crystal comes out as a metal with its U, which suits insulators: a U favours moments, and an order of charges or orbitals that would open a gap can be missed."]}, "run_times": {"this_property": ["r²SCAN+U single point with band energies, 5 runs (14 atoms, 676 k-points, spin-polarised): from 12 s (bands at 65 k-points) to 44 s (bands at 320 k-points) on 16 vCPUs, summing to 2.3 min.", "BoltzTraP2, band interpolation and Boltzmann transport, 3 runs (14 atoms, 2 bands): from 2 s (65 irreducible k-points) to 3 s (417 irreducible k-points) on 4 vCPUs (Intel Xeon), summing to 8 s.", "Together these used 38 vCPU-minutes."]}}